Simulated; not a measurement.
{"material": "amorphous SiO₂/largely crystalline HfO₂ with an oxide layer of 50% Li and 50% Mg", "family": "dipole layers between amorphous silica and largely crystalline hafnia", "design": {"dopant": "Li", "codopant": "Mg", "share": 50}, "added_cations_1e14_per_cm2": {"Li": 3.63, "Mg": 3.63}, "method": "Learned potentials made this structure. NEP89 quenched the two films, and PET-MAD relaxed them, and then, with every mass set to 25 u, melted the middle of the stack at 5000 K, held it at 3200 K for 4.5 ps, cooled it to 1400 K in 9 ps and then to 100 K, and relaxed it. r²SCAN at 500 eV (PAW, Γ point, dipole correction) then relaxed it for up to 12 steps, towards 0.12 eV/Å. Atoms tagged 0 stayed where the potentials put them, and those tagged 2 moved as one body. The undoped stacks' and crystalline oxides' values were calculated beforehand in the DFT code, with the same PAW files. A threshold shift is the vacuum step of a blank, which is the same stack with a layer of HfO₂, less this stack's.", "check_against_measurements": "This method missed its check: for six elements, differences between mean shifts were 0.32 V off, where 0.25 was allowed and predicting no change gives 0.44. That supports a large change's direction, and not its size. The other quantities are unchecked. No measured shift was compared for Li.", "limits": "There is no silicon channel, gate metal or fixed charge, and the layer was put at the interface by hand. The potentials have no explicit long-range electrostatics. PET-MAD's energies favour large dipoles more than r²SCAN's do, so it probably exaggerates differences between layers. The slab's free faces can set its gap. The melt's height is fixed by an assumed volume for each oxide, which the added thickness mostly repeats.", "note": "This is one small glass. Its step scatters from glass to glass by 0.6 to 1.2 V, depending on the layer, so only the mean of many is a prediction. A state's shares are as the DFT code divides it among the atoms, and another division would give other shares.", "zero_of_the_shifts": "The blank only adds HfO₂ to HfO₂, which should shift nothing, yet its vacuum step lies 0.26 ± 0.05 V from that of the stack with no layer, for an unknown cause. So the zero of these shifts is unsure by about that much, and those from the blank were mostly more negative than the measured ones.", "threshold_shift_of_all_cells_V": {"mean": -0.678, "standard_error": 0.085, "cells": 128, "mean_from_the_stack_with_no_layer": -0.414}, "r2SCAN": {"vacuum_step_hafnia_less_silica_eV": 0.169, "slab_gap_eV": 3.541, "highest_filled_state_shares": {"O": 0.96, "Si": 0.0, "Hf": 0.04, "Li": 0.0, "Mg": 0.0}, "lowest_empty_state_shares": {"O": 0.53, "Si": 0.06, "Hf": 0.28, "Li": 0.03, "Mg": 0.1}, "threshold_shift_V": -1.195, "largest_force_left_eV_per_angstrom": 0.379, "dopants": {"Li": {"effective_coordination_number": 2.78, "oxygen_bond_angstrom": 1.997, "share_of_its_oxygens_on_Si": 0.57, "share_of_its_oxygens_on_Hf": 0.57}, "Mg": {"effective_coordination_number": 4.07, "oxygen_bond_angstrom": 2.029, "share_of_its_oxygens_on_Si": 0.88, "share_of_its_oxygens_on_Hf": 0.41}}, "Si_O_Si_bridges": 41, "oxygens_on_one_Si": 14, "O_O_bonds": 0}, "structure_from_the_learned_potentials": {"cell_angstrom": [10.5, 10.5, 28.0], "elements": "O Si O Si O O O O O O Si O Si O O O O Si O Si O O O Si O O Si O O O O Si Si Si O O Si O Si O O O O O O O Si Si Si O Si O Si Si O Si O O O O Si O Si Si O O O O O O Si O O Hf O O O O O O O Hf O O Hf O O Hf Hf Hf Hf O O O O O Hf O O O O O Hf O Hf Hf Hf O Hf O Hf Hf O O O Hf O Hf Hf O O O O Hf O O O O O O Hf O O Hf O O Hf O O Hf Hf O O O O Li O O O Li O Li Mg O Mg Mg Li Mg", "tags": "10001100010110110101101110011001111100011100111000100111100001000000010011211212221112221112221121211221212112211211211221221222211222112112221111111111111111", "positions_angstrom": [[1.267, 2.719, 10.527], [8.499, 0.38, 6.559], [6.005, 5.307, 8.152], [9.253, 5.872, 7.094], [8.797, 2.286, 11.54], [7.01, 3.921, 10.001], [2.183, 1.842, 8.34], [8.112, 10.235, 8.003], [0.698, 2.908, 6.42], [6.904, 1.02, 9.837], [9.8, 2.844, 7.267], [7.56, 7.254, 10.708], [0.969, 1.588, 9.407], [5.594, 0.103, 7.533], [3.124, 3.503, 12.227], [10.025, 8.245, 10.475], [1.512, 9.627, 8.009], [6.243, 8.295, 10.839], [10.091, 1.973, 8.603], [9.077, 6.98, 10.03], [4.391, 4.17, 9.941], [7.318, 10.379, 5.547], [8.722, 10.31, 11.467], [3.963, 4.63, 11.44], [6.462, 1.404, 12.286], [7.854, 5.862, 6.262], [1.434, 7.113, 6.245], [0.577, 9.656, 12.531], [2.722, 8.273, 9.979], [1.994, 0.681, 5.98], [9.397, 4.352, 7.633], [1.898, 9.247, 13.465], [10.221, 9.716, 11.134], [2.215, 2.221, 11.787], [1.382, 8.465, 14.763], [4.967, 7.244, 10.888], [5.011, 2.874, 6.344], [5.503, 6.865, 6.044], [4.252, 7.87, 6.052], [6.242, 8.987, 9.38], [2.941, 8.325, 12.537], [0.554, 0.219, 10.162], [9.069, 6.907, 8.358], [4.816, 9.271, 5.336], [9.623, 5.589, 10.65], [2.892, 5.92, 11.382], [6.692, 1.57, 13.934], [2.5, 8.381, 8.4], [2.096, 2.129, 6.736], [8.59, 2.023, 6.537], [3.391, 7.481, 11.222], [5.71, 4.23, 5.763], [5.738, 3.947, 9.028], [0.771, 3.248, 14.18], [5.953, 9.329, 11.983], [7.709, 1.125, 11.243], [1.032, 2.114, 12.949], [1.685, 7.072, 7.865], [0.053, 6.23, 6.126], [9.991, 10.393, 6.253], [1.025, 9.971, 6.479], [5.284, 4.96, 12.316], [6.66, 10.376, 8.715], [6.28, 5.552, 6.551], [3.852, 8.416, 7.519], [5.303, 1.534, 5.462], [3.381, 3.003, 6.31], [5.571, 2.79, 7.889], [1.128, 8.597, 5.65], [3.151, 0.999, 11.476], [5.718, 0.02, 5.91], [2.946, 6.941, 5.559], [6.978, 3.106, 14.328], [7.769, 7.099, 15.913], [6.426, 9.166, 20.844], [4.39, 5.171, 18.928], [1.043, 7.449, 17.683], [6.423, 3.92, 20.845], [1.101, 4.769, 13.742], [8.176, 3.593, 22.656], [8.175, 8.845, 22.657], [4.673, 5.034, 21.139], [8.997, 8.413, 15.119], [3.776, 2.424, 17.174], [10.076, 0.979, 18.434], [9.924, 9.168, 20.841], [1.182, 1.151, 22.604], [8.174, 10.282, 21.131], [4.939, 9.346, 17.233], [2.784, 1.074, 18.531], [8.011, 4.082, 17.341], [9.927, 1.193, 20.65], [4.676, 1.151, 22.603], [2.922, 3.921, 20.846], [4.773, 0.194, 18.934], [10.151, 0.001, 16.707], [4.676, 10.281, 21.132], [3.246, 10.455, 16.706], [1.172, 3.591, 22.664], [1.182, 2.242, 18.218], [6.51, 5.148, 16.38], [6.425, 6.444, 20.654], [2.924, 7.697, 22.235], [6.423, 0.226, 16.896], [2.924, 2.444, 22.231], [6.099, 4.827, 14.184], [9.925, 2.447, 22.232], [6.108, 8.084, 16.272], [0.051, 8.652, 16.306], [1.17, 8.844, 22.658], [1.174, 5.032, 21.138], [9.896, 6.387, 18.486], [8.335, 5.062, 18.995], [2.927, 1.198, 20.643], [9.274, 5.512, 16.654], [2.771, 6.5, 18.515], [4.67, 3.591, 22.659], [4.706, 4.272, 17.194], [3.409, 1.422, 15.347], [9.928, 3.916, 20.845], [8.167, 1.154, 22.601], [4.388, 4.377, 15.075], [1.181, 6.404, 22.607], [1.173, 10.284, 21.13], [8.616, 2.254, 17.798], [2.929, 6.447, 20.651], [2.923, 9.172, 20.849], [9.924, 6.443, 20.654], [8.176, 6.403, 22.609], [1.09, 5.248, 19.03], [6.727, 1.244, 18.514], [6.423, 1.194, 20.645], [4.676, 8.841, 22.657], [6.425, 7.695, 22.236], [2.817, 5.258, 16.908], [8.264, 0.06, 19.062], [9.925, 7.7, 22.233], [3.95, 8.023, 18.242], [8.958, 7.9, 17.622], [6.422, 2.446, 22.229], [8.176, 5.033, 21.136], [4.675, 6.401, 22.613], [5.15, 1.174, 14.362], [6.233, 3.144, 17.994], [9.839, 2.86, 14.688], [6.632, 5.549, 11.058], [2.783, 0.03, 13.954], [2.018, 2.888, 15.202], [7.95, 0.679, 14.272], [8.077, 10.227, 15.838], [1.267, 10.329, 19.012], [1.518, 3.946, 17.697], [4.64, 0.202, 12.447], [7.316, 6.323, 14.126], [9.509, 1.475, 13.377], [2.556, 4.934, 15.029], [0.742, 5.466, 12.002], [8.902, 3.795, 10.317]]}, "structure_after_r2SCAN": {"cell_angstrom": [10.5, 10.5, 28.0], "elements": "O Si O Si O O O O O O Si O Si O O O O Si O Si O O O Si O O Si O O O O Si Si Si O O Si O Si O O O O O O O Si Si Si O Si O Si Si O Si O O O O Si O Si Si O O O O O O Si O O Hf O O O O O O O Hf O O Hf O O Hf Hf Hf Hf O O O O O Hf O O O O O Hf O Hf Hf Hf O Hf O Hf Hf O O O Hf O Hf Hf O O O O Hf O O O O O O Hf O O Hf O O Hf O O Hf Hf O O O O Li O O O Li O Li Mg O Mg Mg Li Mg", "tags": "10001100010110110101101110011001111100011100111000100111100001000000010011211212221112221112221121211221212112211211211221221222211222112112221111111111111111", "positions_angstrom": [[1.235, 2.692, 10.576], [8.499, 0.38, 6.559], [6.005, 5.307, 8.152], [9.253, 5.872, 7.094], [8.804, 2.231, 11.519], [7.006, 3.937, 10.017], [2.183, 1.842, 8.34], [8.112, 10.235, 8.003], [0.698, 2.908, 6.42], [6.936, 1.091, 9.737], [9.8, 2.844, 7.267], [7.64, 7.245, 10.689], [0.98, 1.592, 9.42], [5.594, 0.103, 7.533], [3.013, 3.583, 12.321], [10.143, 8.168, 10.394], [1.512, 9.627, 8.009], [6.313, 8.219, 10.822], [10.091, 1.973, 8.603], [9.134, 6.938, 10.022], [4.395, 4.13, 9.984], [7.318, 10.379, 5.547], [8.758, 10.206, 11.182], [3.976, 4.606, 11.486], [6.525, 1.11, 12.157], [7.854, 5.862, 6.262], [1.434, 7.113, 6.245], [0.654, 9.508, 12.426], [2.781, 8.236, 9.952], [1.994, 0.681, 5.98], [9.397, 4.352, 7.633], [1.987, 9.149, 13.34], [10.291, 9.644, 11.047], [2.127, 2.256, 11.896], [1.659, 8.031, 14.433], [5.067, 7.138, 10.753], [5.011, 2.874, 6.344], [5.503, 6.865, 6.044], [4.252, 7.87, 6.052], [6.25, 9.016, 9.419], [3.234, 8.52, 12.374], [0.635, 0.191, 10.132], [9.069, 6.907, 8.358], [4.816, 9.271, 5.336], [9.604, 5.549, 10.689], [2.996, 5.952, 11.468], [6.85, 0.92, 13.769], [2.5, 8.381, 8.4], [2.096, 2.129, 6.736], [8.59, 2.023, 6.537], [3.525, 7.459, 11.16], [5.71, 4.23, 5.763], [5.738, 3.947, 9.028], [0.806, 3.089, 14.484], [5.978, 9.12, 12.048], [7.782, 1.038, 11.122], [0.904, 2.166, 13.047], [1.685, 7.072, 7.865], [0.053, 6.23, 6.126], [9.991, 10.393, 6.253], [1.025, 9.971, 6.479], [5.286, 4.816, 12.427], [6.66, 10.376, 8.715], [6.28, 5.552, 6.551], [3.852, 8.416, 7.519], [5.303, 1.534, 5.462], [3.381, 3.003, 6.31], [5.571, 2.79, 7.889], [1.128, 8.597, 5.65], [3.128, 1.077, 11.613], [5.718, 0.02, 5.91], [2.946, 6.941, 5.559], [7.332, 2.452, 14.159], [8.191, 6.429, 15.613], [6.899, 8.41, 20.528], [4.847, 4.509, 18.68], [1.474, 6.775, 17.365], [6.896, 3.163, 20.53], [1.113, 4.625, 14.117], [8.649, 2.837, 22.341], [8.649, 8.089, 22.341], [5.147, 4.278, 20.823], [9.398, 7.713, 14.768], [4.025, 1.942, 17.152], [10.506, 0.233, 18.173], [10.398, 8.411, 20.525], [1.655, 0.395, 22.288], [8.647, 9.526, 20.815], [5.362, 8.761, 16.823], [3.201, 0.317, 18.275], [8.547, 3.303, 16.867], [10.401, 0.437, 20.334], [5.149, 0.395, 22.288], [3.395, 3.164, 20.53], [5.26, -0.505, 18.603], [10.524, -0.666, 16.384], [5.149, 9.525, 20.816], [3.724, 9.981, 16.393], [1.646, 2.835, 22.348], [1.592, 1.486, 18.013], [6.857, 4.546, 16.046], [6.898, 5.688, 20.338], [3.397, 6.941, 21.92], [6.937, -0.461, 16.576], [3.397, 1.688, 21.915], [6.424, 4.177, 14.037], [10.398, 1.691, 21.916], [6.503, 7.433, 15.843], [0.413, 7.984, 16.051], [1.643, 8.088, 22.342], [1.648, 4.276, 20.823], [10.341, 5.654, 18.167], [8.85, 4.244, 18.607], [3.4, 0.441, 20.328], [9.642, 4.932, 16.314], [3.235, 5.91, 18.183], [5.144, 2.835, 22.344], [5.192, 3.629, 17.008], [3.703, 1.195, 15.241], [10.401, 3.16, 20.529], [8.641, 0.398, 22.285], [4.726, 3.141, 14.843], [1.654, 5.648, 22.292], [1.647, 9.527, 20.815], [9.09, 1.57, 17.634], [3.402, 5.691, 20.336], [3.396, 8.416, 20.533], [10.397, 5.687, 20.338], [8.65, 5.647, 22.294], [1.591, 4.542, 18.638], [7.214, 0.536, 18.214], [6.896, 0.438, 20.329], [5.149, 8.085, 22.341], [6.899, 6.939, 21.92], [3.604, 4.929, 16.448], [8.709, -0.7, 18.75], [10.398, 6.943, 21.917], [4.37, 7.462, 17.878], [9.363, 7.207, 17.315], [6.896, 1.69, 21.913], [8.65, 4.277, 20.821], [5.148, 5.644, 22.298], [5.365, 0.496, 14.262], [6.741, 2.403, 17.484], [9.893, 2.608, 15.074], [6.752, 5.527, 11.268], [2.702, -0.024, 13.938], [2.127, 2.582, 15.308], [8.214, 0.132, 13.953], [8.484, 9.516, 15.408], [1.706, 9.546, 18.69], [2.118, 3.106, 17.414], [4.512, -0.115, 12.409], [7.847, 5.465, 13.776], [9.376, 1.633, 13.443], [3.068, 4.359, 14.691], [0.201, 5.67, 12.743], [8.902, 3.772, 10.329]]}, "run_times": ["melt and quench of 2 cells with the learned potential PET-MAD, 64 runs (158 atoms): 2,810 to 4,881 s each on 4 vCPUs (AMD EPYC, Intel Xeon).", "r²SCAN relaxation, 128 runs (158 atoms): 86 to 916 s each on 16 vCPUs (AMD EPYC, Intel Xeon).", "HSE06 single point, 4 runs (158 atoms): 367 to 1,049 s each on 16 vCPUs (AMD EPYC, Intel Xeon)."]}